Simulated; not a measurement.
{"formula": "Zr11Ni4Zn9", "space_group": "Cmmm", "property": "relaxed structure and formation energy", "method": {"name": "r²SCAN", "program": "dft", "known_error": "On alloys and other crystals with few anions or none in our tests, it missed measured formation enthalpies by 0.05 eV per atom and volumes by 1.5% on average. Its competing phases and elements may have used any of our builds. Put on one zero, their energies agreed within 0.13 meV per atom in nine of ten, but about one magnetic run in fifty ended in another state."}, "notes": ["A learned potential took the relaxation's first steps, and DFT finished it. No distortion of lower symmetry was looked for, except any that an order of spins or orbitals brings, so the crystal may be unstable against one.", "The hull is built from a list of measured and predicted phases of these elements, in the same method. Most of those were relaxed by a learned potential and then loosely by DFT, which in a few left the potential's cell as it was.", "In our tests the cohesive energies of 22 transition metals missed by 0.4 eV per atom on average, and a compound carries its elements' errors in proportion.", "The states at the Fermi level are averaged over about 0.1 eV.", "A label such as Zr1 counts that element's sites, in the structure's order.", "The formation energy is relative to ω-Zr (lower in r²SCAN than its usual form), ferromagnetic fcc Ni and hcp Zn.", "Our list of phases has no other structure of this formula, so none was compared.", "r²SCAN can give a metal moments that are too large, or that the real one lacks, and can choose the wrong order."], "caution": "Some of these results are doubtful; see the notes after them.", "structure": {"cell": {"a": 12.948, "b": 19.645, "c": 3.296}, "sites": [["Zr", "2a", 0, 0, 0], ["Zr", "4g", 0.3022, 0, 0], ["Zr", "4i", 0, 0.1652, 0], ["Zr", "4i", 0, 0.3695, 0], ["Zr", "8p", 0.2386, 0.1707, 0], ["Ni", "8q", 0.1526, 0.3998, 0.5], ["Zn", "2c", 0.5, 0, 0.5], ["Zn", "8q", 0.1041, 0.2652, 0.5], ["Zn", "8q", 0.1436, 0.07, 0.5]], "relaxed_in": "r²SCAN", "before_relaxation": {"source": "a calculated one from the Alexandria database", "space_group": "Cmmm", "cell": {"a": 13.084, "b": 19.811, "c": 3.3}, "sites": [["Zr", "2a", 0, 0, 0], ["Zr", "4g", 0.3011, 0, 0], ["Zr", "4i", 0, 0.1635, 0], ["Zr", "4i", 0, 0.3682, 0], ["Zr", "8p", 0.2384, 0.1712, 0], ["Ni", "8q", 0.152, 0.3998, 0.5], ["Zn", "2c", 0.5, 0, 0.5], ["Zn", "8q", 0.1043, 0.264, 0.5], ["Zn", "8q", 0.143, 0.0707, 0.5]]}}, "values": {"formation_energy_eV_per_atom": -0.374, "energy_above_hull_meV_per_atom": 5, "cohesive_energy_eV_per_atom": 4.31, "band_gap_eV": 0.0, "states_at_fermi_level_per_eV_per_atom": 0.62, "unenhanced_sommerfeld_coefficient_mJ_per_K2_per_mol_of_atoms": 1.46, "density_g_per_cm3": 7.24, "volume_Å3_per_atom": 17.47, "magnetic_order": "ferromagnetic", "kind_of_order_is_decided_in_this_method": false, "net_moment_μB_per_formula_unit": 1.89, "dimensions_of_bonding": 3, "is_polar": false, "nearest_neighbours_Å": {"Zr–Ni": 2.57, "Zn–Zn": 2.69, "Ni–Zn": 2.7, "Zr–Zn": 2.84}, "neighbours": {"Zr1": "8 Zn at 2.84 Å and 4 Zr (2 at 3.24 and 2 at 3.30 Å) [cuboctahedron]", "Zr2 and Zr4": "4 Ni at 2.63 to 2.64 Å, 6 Zn at 2.95 to 3.05 Å and 4 Zr at 3.30 to 3.48 Å", "Zr3": "8 Zn (4 at 2.90 and 4 at 3.11 Å) and 5 Zr (2 at 3.09, 1 at 3.24 and 2 at 3.30 Å)", "Zr5": "2 Ni at 2.57 Å (80° apart), 6 Zn (2 at 2.85, 2 at 2.91 and 2 at 3.03 Å) and 6 Zr at 3.09 to 3.48 Å", "Ni": "6 Zr (2 at 2.57, 2 at 2.63 and 2 at 2.64 Å) and 3 Zn (1 at 2.70, 1 at 2.72 and 1 at 2.79 Å)", "Zn1": "4 Ni at 2.79 Å, 8 Zr at 3.05 Å and 2 Zn at 3.30 Å", "Zn2 and Zn3": "3 Zn (1 at 2.69 to 2.75 and 2 at 3.30 Å), 1 Ni at 2.70 to 2.72 Å and 8 Zr at 2.84 to 3.11 Å"}, "shortest_distances_of_other_pairs_Å": {"Ni–Ni": 3.3}, "lowest_mixture_of_other_formulas": [{"formula": "ZrZn", "space_group": "Pm-3m", "share_of_atoms": 0.417, "formation_energy_eV_per_atom": -0.322, "structure_is_from": "the Materials Project"}, {"formula": "ZrNi", "space_group": "Cmcm", "share_of_atoms": 0.333, "formation_energy_eV_per_atom": -0.456, "structure_is_from": "the Materials Project"}, {"formula": "ZrZn2", "space_group": "Fd-3m", "share_of_atoms": 0.25, "formation_energy_eV_per_atom": -0.374, "structure_is_from": "the Materials Project"}], "energy_above_that_mixture_meV_per_atom": 5}, "notes_on_the_results": {"notes": ["Another state ties with parallel spins, which are shown by convention.", "The relaxed crystal is itself among the listed phases, one from Alexandria.", "The magnetic order is undecided, since the lowest states are too close to rank with confidence."]}, "run_times": {"relaxation_and_ground_state": ["The learned potential PET-OMat, first guess at the structure, which DFT may not use (24 atoms): 9 s on 4 vCPUs (Intel Xeon).", "r²SCAN single point (24 atoms, 24 k-points, spin-polarised): 61 s on 4 vCPUs (Intel Xeon).", "r²SCAN single point, 22 runs: from 9 s (24 atoms, 99 k-points, light settings) to 2.5 min (48 atoms, 56 k-points, spin-polarised, light settings) on 16 vCPUs, summing to 26 min.", "r²SCAN relaxation (24 atoms, 108 k-points, spin-polarised, 6 steps): 3.5 min on 16 vCPUs (Intel Xeon).", "r²SCAN single point with band energies (24 atoms, 256 k-points, bands at 121 k-points, spin-polarised): 3.7 min on 16 vCPUs (Intel Xeon).", "Together these used 9.1 vCPU-hours."]}}